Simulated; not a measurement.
{"formula": "Cs3Sn2I2Cl5", "space_group": "I4/mmm", "property": "spin–orbit splittings at the band edges", "method": {"name": "r²SCAN with spin–orbit coupling", "program": "dft", "known_error": "In our tests on 11 semiconductors with no atom heavier than tellurium, r²SCAN's split-off energies were typically 5% under the measured ones (in Carrier and Wei, arXiv:cond-mat/0403409), while its gaps are usually too narrow, and its spin splittings have had only one test against measurement (Sakano et al., arXiv:1205.3005)."}, "notes": ["The bands, and so the gap, were made self-consistent with spin–orbit coupling, with no atom moved.", "The crystal has an inversion, which with time reversal keeps every level twofold, so no band's spins are split.", "Coordinates of k are in the reciprocal axes of the conventional cell.", "The remaining notes are on the crystal's structure and ground state.", "The gap of a halide in r²SCAN+rVV10 is typically 25 to 35% too narrow, by our tests.", "With spin–orbit coupling a gap in r²SCAN+rVV10 is usually too narrow, so it needn't be nearer the real one than the gap without."], "values": {"r²SCAN_gap_without_the_coupling_eV": 1.46, "r²SCAN_gap_with_the_coupling_eV": 1.25, "valence_top_at": "zone-boundary point k = (0.5, 0.5, 0)", "conduction_bottom_at": "zone-boundary point k = (0.5, 0.5, 0)", "valence_spin_splitting_meV": 0, "valence_spin_splitting_coefficient_α_eV_Å": 0, "conduction_spin_splitting_meV": 0, "conduction_spin_splitting_coefficient_α_eV_Å": 0}, "structure": {"cell": {"a": 5.537, "c": 29.621}, "sites": [["Cs", "2a", 0, 0, 0], ["Cs", "4e", 0, 0, 0.171], ["Sn", "4e", 0, 0, 0.4066], ["I", "4e", 0, 0, 0.3001], ["Cl", "2b", 0, 0, 0.5], ["Cl", "8g", 0, 0.5, 0.0882]], "relaxed_in": "r²SCAN+rVV10", "starting_structure": "a calculated one from the Alexandria database"}, "ground_state": {"method": "r²SCAN+rVV10", "program": "dft", "energy_above_hull_meV_per_atom": 8, "magnetic_order": "none"}, "notes_on_the_results": {"notes": ["Without the coupling, neither edge is a threefold level that lies clear of the other bands, so no split-off energy is given."]}, "run_times": {"this_property": ["r²SCAN single point, 2 runs (12 atoms): 8 s (25 k-points) and 15 s (100 k-points) on 4 vCPUs (AMD EPYC).", "r²SCAN single point with band energies, 2 runs (12 atoms, 25 k-points): 11 s (bands at 7 k-points) and 19 s (bands at 29 k-points) on 4 vCPUs (AMD EPYC).", "r²SCAN+SOC single point with band energies (12 atoms, 25 k-points, with a search for the band edges over many further k-points): 11 s on 16 vCPUs (AMD EPYC).", "Together these used 6.5 vCPU-minutes."]}}